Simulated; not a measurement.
{"film": "amorphous Ta₃N₅", "guest": "Pb", "method": "Plane-wave PAW DFT in our DFT code, at Γ, in fixed periodic cells with one added atom of the guest. Many starts were proposed by a learned potential, and r²SCAN found every structure here, with a cutoff of 330 eV, coarse grids and a held total spin. Energies are single points at those structures, with a free spin and the program's search for lower electronic states, in r²SCAN, r²SCAN+rVV10 and PBEsol at 570 eV, and in HSE06 and DD-PBE0 at 510 eV. (The cutoffs are smooth, and the program's warnings quote their upper ends, 10% higher.) Another method may prefer another site, spin or path than r²SCAN's. DD-PBE0 is PBE0 with 1/ε∞ of exact exchange, here 0.11. A full shell with a wide gap was tested for a magnetic state only in r²SCAN. There is no spin–orbit coupling, and no thermal or zero-point term. A cell's highest filled and lowest empty Kohn–Sham levels are given where they lie at the guest, shifted for its images, which can put them outside the gap.", "cells": "The film is modelled by 5 periodic cells, with no surface, which were chosen from 8 for a low energy and a wide gap. They were quenched from the melt, with springs to keep hot anions from pairing: 3 by the learned potential NEP89, under 1 GPa, at a median of about 40 K/ps and 2 by the learned potential PET-MAD-S 1.6 at a median of about 300 K/ps. The learned potential PET-MAD-S 1.6 then annealed each briefly and kept whichever of 230 or more local disturbances lowered it, and r²SCAN+rVV10 relaxed it to zero stress. This record uses 2 of them.", "check_against_measurements": "We found no measured energy of solution or charge level to check these against. Ten ions' bonds in silica, two silicate glasses and As₂Se₃ were a mean of 3.7% from those in X-ray absorption, and mostly too long, which missed our mark of 3%. The measured ions have compensating charges nearby, which these lack, and six are in a glass of another composition.", "known_errors": "Cells scatter by a median 0.14 eV, and in 10 trials another seed's first search moved the stablest energy by a mean of 0.15 eV (each about 6% of a typical one), and at worst by 0.65 eV. In cells four times as large, 9 energies at charge +1 moved by a mean of 0.02 eV (about 1%), 16 at +2 by 0.10 eV (2%), and 10 at higher charges by 0.25 eV (5%), and at worst by 0.53 eV. About a tenth of charged sites have a potential that is centred away from the guest, and can be further off. VASP's r²SCAN, at the same structures, differed from 21 energies of solution by a mean of 0.04 eV (1.5%). A search twice as hard found a site over 0.1 eV lower for 16 of 81 charges, and ended that much higher for 3. Real films have rarer and deeper sites, and other defects, than a few small cells do, and their density may differ.", "film_alone": {"atoms_in_a_cell": {"N": 70, "Ta": 42}, "density_g_per_cm3": 10.28, "r²SCAN_permittivity_at_Γ_as_a_median_of_three_cells": {"static": 42.15, "optical": 8.98}, "gap_at_Γ_eV": {"r²SCAN": 1.71, "r²SCAN+rVV10": 1.7, "PBEsol": 1.41, "HSE06": 2.33, "DD-PBE0": 2.14}}, "definitions": "An energy of solution is that of moving one atom from its own crystal (fcc Pb, relaxed in each semilocal method on a dense mesh), or from the vacuum, to the lowest site found in a cell. Any electrons go to or from the middle of that method's gap. A real contact sets another Fermi level, and each eV higher adds the charge × 1 eV, so a negative energy needn't mean that the metal dissolves. A charge is the whole cell's, and needn't be the guest's oxidation state. Its images are corrected by Kumagai and Oba's scheme. Charges from 0 to +4 were tried. A learned potential relaxed over 100 starts in a cell, in its voids and its bonds, and at each charge r²SCAN relaxed the lowest few and some others. The guest replaces no atom, so a slow reaction with the film could end lower. A charge has values only if r²SCAN leaves no loose electron, hole or spin in the film in at least half of the cells, though the film's own bonds may take up or give a pair of electrons. A level under 0 or over the gap lies in a band. Two of the film's atoms count as bonded up to 0.33 Å over their covalent radii's sum, unless both are Si, Ge, B or P and they share two or more N, O or C neighbours. A bond is listed as broken or made only if their distance also changes by over 0.5 Å, and a metal's contacts with metals, Si or Ge aren't listed.", "stablest_charge_at_mid-gap": {"r²SCAN": "+2", "r²SCAN+rVV10": "+2", "PBEsol": "+2", "HSE06": "+2", "DD-PBE0": "+2"}, "its_mean_energy_of_solution_eV": {"from_its_crystal": {"r²SCAN": -0.82, "r²SCAN+rVV10": -1.17, "PBEsol": -1.04}, "from_the_free_atom": {"r²SCAN": -3.64, "r²SCAN+rVV10": -4.27, "PBEsol": -4.39, "HSE06": -3.72, "DD-PBE0": -3.57}}, "references'_moments_μB": {"the_free_atom": 2.0}, "mean_charge_levels_over_the_valence_edge_eV": {"r²SCAN": {"+3/+2": 0.15}, "r²SCAN+rVV10": {"+3/+2": 0.15}, "PBEsol": {"+3/+2": 0.07}, "HSE06": {"+3/+2": 0.42}, "DD-PBE0": {"+3/+2": 0.36}}, "methods_agree_on": {"the_stablest_charge": true, "the_sign_from_its_crystal": true, "the_sign_from_the_free_atom": true}, "by_charge": {"+2": {"mean_from_its_crystal_eV": {"r²SCAN": -0.82, "r²SCAN+rVV10": -1.17, "PBEsol": -1.04}, "mean_from_the_free_atom_eV": {"r²SCAN": -3.64, "r²SCAN+rVV10": -4.27, "PBEsol": -4.39, "HSE06": -3.72, "DD-PBE0": -3.57}, "r²SCAN_lowest_sites": {"cell 1": {"from_its_crystal_eV": -0.77, "charge_correction_in_that_eV": 0.22, "film's_bonds_changed": "none", "neighbours_Å": "N 2.40, N 2.49, N 2.56, N 2.60", "guest's_Bader_charge_e": 1.26, "cell's_moment_μB": 0, "atoms_within_3.6_Å_of_the_guest_xyz": "N 1.90 0.13 -1.47; N -0.58 -1.93 1.46; N -1.80 1.22 -1.35; N 1.25 2.24 0.46; N -2.39 0.35 1.51; N -2.42 -1.48 -1.03; Ta -3.11 0.19 -0.30; N 2.21 0.13 2.46; Ta 2.52 2.08 -1.11; Ta -1.52 -1.06 2.98; Ta 0.23 -3.51 0.72"}, "cell 2": {"from_its_crystal_eV": -0.87, "charge_correction_in_that_eV": 0.11, "film's_bonds_changed": {"broken": {"Ta–N": 2}, "made": {"Ta–N": 5}}, "neighbours_Å": "N 2.33, N 2.46, N 2.51", "guest's_Bader_charge_e": 1.27, "cell's_moment_μB": 0, "atoms_within_3.6_Å_of_the_guest_xyz": "N 0.71 0.98 2.00; N 1.78 -1.56 0.67; N -0.45 2.43 -0.43; N 2.54 1.27 -0.11; N -1.32 -2.50 -0.57; N -2.90 0.14 -0.26; N -2.09 -0.75 2.26; N 0.49 0.85 -3.04; N 1.00 -2.13 -2.25; Ta 2.72 0.57 1.76; Ta -0.93 2.23 -2.26; Ta -2.79 -1.75 0.74; Ta 0.58 -3.26 -0.69; N 0.40 -1.31 3.11; Ta -0.17 2.83 1.87"}}}, "+3": {"mean_from_its_crystal_eV": {"r²SCAN": -0.11, "r²SCAN+rVV10": -0.47, "PBEsol": -0.41}, "mean_from_the_free_atom_eV": {"r²SCAN": -2.93, "r²SCAN+rVV10": -3.57, "PBEsol": -3.75, "HSE06": -2.98, "DD-PBE0": -2.85}, "r²SCAN_lowest_sites": {"cell 1": {"from_its_crystal_eV": -0.07, "charge_correction_in_that_eV": 0.41, "film's_bonds_changed": "none", "neighbours_Å": "N 2.35, N 2.48, N 2.50, N 2.55", "guest's_Bader_charge_e": 1.33, "cell's_moment_μB": 1.0, "guest's_Hirshfeld_moment_μB": 0.08, "atoms_within_3.6_Å_of_the_guest_xyz": "N 1.84 0.12 -1.46; N -0.65 -1.92 1.43; N -1.74 1.21 -1.32; N 1.20 2.21 0.45; N -2.40 0.38 1.51; N -2.43 -1.47 -1.04; Ta -3.11 0.21 -0.31; N 2.19 0.15 2.45; Ta 2.53 2.09 -1.12; Ta -1.55 -1.02 3.00; Ta 2.84 -1.64 -1.46"}, "cell 2": {"from_its_crystal_eV": -0.16, "charge_correction_in_that_eV": 0.23, "film's_bonds_changed": {"broken": {"Ta–N": 2}, "made": {"Ta–N": 5}}, "neighbours_Å": "N 2.35, N 2.46, N 2.50", "guest's_Bader_charge_e": 1.29, "cell's_moment_μB": 1.0, "guest's_Hirshfeld_moment_μB": 0.01, "atoms_within_3.6_Å_of_the_guest_xyz": "N 0.68 0.92 2.05; N 1.76 -1.57 0.72; N -0.48 2.42 -0.39; N 2.52 1.25 -0.06; N -1.34 -2.50 -0.53; N -2.92 0.13 -0.22; N 0.46 0.83 -3.01; N 0.96 -2.13 -2.21; N -2.14 -0.75 2.29; Ta -0.95 2.22 -2.22; Ta 2.71 0.55 1.81; N 0.36 -1.27 3.11; Ta 0.56 -3.27 -0.66; Ta -2.83 -1.75 0.75; Ta -0.20 2.83 1.92"}}}}, "charges_with_no_value": {"0": "In r²SCAN an electron lies in the film, away from the guest, in most or all of the cells.", "+1": "In r²SCAN an electron lies in the film, away from the guest, in most or all of the cells.", "+4": "In r²SCAN a hole lies in the film, or in a new bond between its anions, in most or all of the cells."}, "doubts": ["Some of these results are doubtful; see the notes after them."], "notes_on_the_results": {"doubts": ["At charge +3 in cell 2, in r²SCAN, r²SCAN+rVV10, PBEsol and DD-PBE0, a hole lies in the film, or in a new bond between its anions.", "At charge +3 in cell 2, in HSE06, much of the spin lies in the film, away from the guest."]}, "run_times": ["the guest's starting places, by geometry alone, 2 runs: 10 to 14 s each on 4 vCPUs (AMD EPYC 9755).", "relaxations with a learned potential, and not DFT, 20 runs (113 atoms): 5 to 23 s each on one shared H100.", "relaxations at each charge, in r²SCAN at the searches' cutoff, in our DFT code, 2 runs (113 atoms): 65 to 98 s each on one H100.", "single points in r²SCAN, then r²SCAN+rVV10, then PBEsol, with the search for lower states, in our DFT code, 6 runs (112 to 113 atoms): 168 to 618 s each on 8 vCPUs (AMD EPYC, AMD EPYC 9755).", "single points in HSE06, then DD-PBE0, with the search for lower states, in our DFT code, 2 runs (112 atoms): 21 to 22 s each on one H200.", "single points in HSE06, then DD-PBE0, with the search for lower states, in our DFT code, 4 runs (113 atoms): 31 to 52 s each on one H100.", "relaxations of the film with the guest taken out, in r²SCAN at the searches' cutoff, in our DFT code, 2 runs (112 atoms): 189 to 251 s each on 4 vCPUs (AMD EPYC 9755).", "single points in r²SCAN, with the search for lower states, in our DFT code (112 atoms): 424 s on 8 vCPUs (AMD EPYC 9755).", "the free atom in r²SCAN, in our DFT code (1 atoms): 520 s on 8 vCPUs (AMD EPYC).", "the free atom in r²SCAN+rVV10, in our DFT code (1 atoms): 533 s on 8 vCPUs (AMD EPYC).", "the free atom in PBEsol, in our DFT code (1 atoms): 472 s on 8 vCPUs (AMD EPYC).", "the free atom in HSE06, in our DFT code (1 atoms): 110 s on 8 vCPUs (AMD EPYC).", "the free atom in DD-PBE0, in our DFT code (1 atoms): 164 s on 8 vCPUs (AMD EPYC 9755).", "the guest's own crystal, relaxed in r²SCAN, in our DFT code (1 atoms): 16 s on 8 vCPUs (AMD EPYC).", "the guest's own crystal, relaxed in r²SCAN+rVV10, in our DFT code (1 atoms): 16 s on 8 vCPUs (AMD EPYC).", "the guest's own crystal, relaxed in PBEsol, in our DFT code (1 atoms): 12 s on 8 vCPUs (AMD EPYC)."]}